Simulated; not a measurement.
{"material": "amorphous Si₁₇Te₇₀Se₁₃", "nominal_atomic_percent": {"Se": 13.0, "Si": 17.0, "Te": 70.0}, "how_its_cells_were_made": "A learned potential (a NEP) cooled 6 melts of about 100 atoms (starting temperature 1200 K) at 0.7 K/ps, under 0.3 GPa, and another, PET-MAD, annealed them. VASP, in r²SCAN+rVV10 without spin, then relaxed each glass's atoms and volume at 0 K. The melts were cooled under a load, which was chosen to bring six trial glasses near their measured densities. So fast a quench leaves more disorder than a real glass has, and the composition may really crystallise or unmix.", "cell": "Number 1 of 6. One cell's values scatter about the glass's.", "atoms_in_the_cell": {"Se": 13, "Si": 17, "Te": 70}, "structure": {"method": "A learned potential's quench, last relaxed in r²SCAN+rVV10 by our DFT code.", "cubic_cell_side_angstrom": 15.181, "positions_angstrom": {"Se": [[0.48, 8.04, 7.02], [12.06, 12.16, 2.2], [8.22, 4.22, 13.19], [6.29, 9.47, 2.82], [13.94, 8.88, 2.63], [11.19, 15.06, 0.18], [0.31, 12.22, 3.02], [1.61, 8.39, 10.58], [9.94, 1.07, 12.15], [13.33, 9.64, 9.73], [14.73, 14.1, 0.06], [3.47, 9.57, 5.73], [13.9, 6.19, 9.6]], "Si": [[3.25, 6.58, 2.34], [6.5, 6.29, 8.28], [9.14, 3.1, 11.42], [1.73, 9.96, 7.17], [9.64, 1.28, 14.4], [13.88, 13.54, 2.1], [13.57, 1.74, 6.58], [11.33, 4.41, 4.27], [5.31, 9.93, 7.03], [4.44, 10.12, 1.58], [14.98, 8.14, 9.18], [13.06, 15.15, 14.0], [12.22, 7.68, 10.11], [2.44, 10.19, 9.4], [6.28, 11.66, 3.55], [11.89, 8.09, 3.38], [13.61, 10.98, 3.46]], "Te": [[9.77, 3.64, 0.1], [3.66, 4.83, 5.87], [6.97, 11.8, 12.21], [13.03, 10.39, 14.8], [1.23, 5.55, 13.47], [5.94, 1.83, 5.78], [1.91, 10.82, 14.4], [3.28, 4.45, 11.96], [3.79, 2.06, 8.69], [0.54, 2.43, 5.54], [0.53, 1.35, 2.9], [14.63, 2.69, 8.72], [4.46, 9.62, 14.28], [7.83, 4.17, 7.68], [6.57, 11.92, 6.06], [7.35, 0.4, 15.08], [7.04, 2.85, 10.0], [5.95, 14.16, 11.35], [13.03, 10.81, 5.91], [4.94, 10.43, 9.5], [7.15, 8.18, 6.7], [9.2, 9.72, 10.15], [4.3, 12.56, 2.27], [8.27, 0.16, 3.12], [7.32, 14.12, 8.92], [12.62, 6.35, 5.09], [4.33, 5.63, 0.26], [2.32, 8.92, 2.28], [4.53, 14.83, 7.59], [3.98, 6.08, 8.41], [5.65, 2.3, 13.79], [8.59, 0.16, 6.01], [10.74, 7.15, 1.33], [1.09, 12.17, 10.26], [2.51, 12.81, 12.58], [3.98, 0.46, 4.34], [13.09, 13.73, 11.91], [2.44, 1.1, 10.89], [1.2, 5.3, 2.97], [11.3, 2.73, 6.11], [10.96, 13.69, 5.78], [13.2, 0.29, 3.54], [8.89, 5.19, 4.4], [0.38, 12.03, 6.8], [12.57, 14.84, 7.68], [12.48, 4.24, 12.54], [3.82, 2.24, 2.18], [11.53, 11.69, 12.92], [7.24, 6.77, 10.67], [10.48, 9.75, 4.53], [12.23, 3.36, 2.13], [13.96, 8.14, 13.44], [7.74, 12.34, 14.91], [4.61, 6.95, 11.45], [8.56, 12.54, 2.89], [11.14, 3.91, 10.12], [9.16, 9.95, 14.92], [5.07, 6.39, 4.13], [7.24, 3.16, 3.42], [9.93, 13.66, 9.96], [13.06, 5.69, 0.77], [6.86, 6.24, 1.15], [10.23, 11.55, 8.29], [11.48, 7.37, 12.53], [0.71, 3.88, 0.56], [14.22, 2.05, 13.17], [0.41, 0.1, 9.33], [3.56, 0.91, 14.94], [10.14, 7.56, 8.7], [7.41, 7.96, 14.17]]}}, "density": {"method": "The volume that VASP's r²SCAN+rVV10 gave after the learned potential's quench.", "known_error": "It was about 4% under the measured density in 32 chalcogenide glasses and films.", "g_per_cm3": 4.95}, "thermal_conductivity": {"method": "Calculated by the harmonic theory of Allen and Feldman, in r²SCAN+rVV10 without spin, by our plane-wave PAW DFT code. That relaxed the cell's atoms again at its volume, to 0.003 eV/Å, and found its force constants by perturbation theory, at 300 eV and Γ. They were interpolated to 4×4×4 wavevectors. The long-ranged forces of the Born charges are left out in this cell, where the filled and empty levels at that k-point, which may be a defect's, lie within 0.5 eV, and the levels there are smeared by 0.05 eV. A mode's diffusivity sums its couplings to the others by the heat flux, and we gave that sum's delta function a Gaussian's standard deviation of 0.29 meV, which is four spacings of the lower half of the modes. The modes have Bose–Einstein statistics, and the structure is frozen at every temperature. Anharmonicity, the long free paths of sound waves, any electrons' heat and a film's interfaces are left out.", "known_error": "It usually reads low, and it failed its check on changes. For about 35 chalcogenide glasses and films at room temperature, it gave a median of about 0.75 of the measured value, and 0.6 to 1.15 for eight in ten. Most bulk selenides read about 0.7, as did Ge₂Sb₂Te₅, the best-measured film, while one laboratory's films and two Te-rich glasses mostly read high. It followed the changes among bulk Ge–Ga–Se glasses, but among like tellurides it did worse than assuming none. Other temperatures are unchecked, and many such glasses soften or crystallise below 600 K.", "at_300_k_w_per_m_k": 0.124, "along_x_y_and_z_at_300_k_w_per_m_k": [0.107, 0.138, 0.128], "by_temperature_w_per_m_k": {"100 K": 0.117, "150 K": 0.121, "200 K": 0.123, "250 K": 0.124, "300 K": 0.124, "400 K": 0.125, "500 K": 0.125, "600 K": 0.125}}, "run_times": ["r²SCAN+rVV10 relaxation, perturbation theory and Allen–Feldman sums in our DFT code (100 atoms): 3,325 s on 16 vCPUs (AMD EPYC)."]}